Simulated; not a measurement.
{"material": "amorphous Si₇₂Y₂₈ oxynitride with 48% N", "nominal_atomic_percent": {"N": 28.8, "O": 31.2, "Si": 28.8, "Y": 11.2}, "how_its_cells_were_made": "The learned potential PET-MAD-S 1.6 cooled 6 melts of about 102 atoms (starting temperature 3700 to 4100 K) at 82 to 90 K/ps, with its pressure corrected to DFT's, to 45% of their starting temperature, and then to 300 K in a few ps. VASP, in r²SCAN+rVV10 without spin, then relaxed each glass's atoms and volume at 0 K. Springs kept the hot anions from pairing. So fast a quench leaves more disorder than a real glass has, and the composition may really crystallise or unmix.", "cell": "Number 3 of 6. One cell's values scatter about the glass's.", "atoms_in_the_cell": {"N": 30, "O": 33, "Si": 30, "Y": 12}, "structure": {"method": "A learned potential's quench, last relaxed in r²SCAN+rVV10 by our DFT code.", "cubic_cell_side_angstrom": 11.082, "positions_angstrom": {"N": [[4.21, 6.83, 8.71], [9.56, 7.25, 3.64], [9.19, 2.26, 1.45], [5.03, 7.77, 3.38], [6.88, 9.6, 4.7], [4.41, 3.45, 8.35], [7.45, 1.32, 3.41], [7.98, 9.17, 10.31], [0.9, 0.69, 9.91], [10.86, 4.84, 8.09], [8.43, 10.3, 7.75], [3.67, 10.76, 4.44], [6.88, 5.96, 4.43], [2.69, 8.9, 9.88], [4.17, 7.21, 0.54], [10.33, 2.51, 3.64], [3.64, 2.4, 5.84], [3.04, 2.27, 10.5], [1.4, 7.35, 8.3], [10.85, 6.57, 5.87], [6.33, 6.16, 10.21], [11.06, 4.46, 1.76], [8.79, 6.45, 10.03], [7.37, 8.84, 1.97], [0.95, 1.65, 1.4], [9.79, 7.97, 1.07], [3.23, 9.08, 1.88], [3.71, 0.68, 1.44], [7.76, 6.11, 1.79], [7.14, 0.41, 0.4]], "O": [[3.97, 4.83, 10.64], [8.75, 0.36, 5.4], [4.67, 2.08, 3.58], [5.91, 0.74, 5.58], [8.33, 3.99, 3.45], [5.48, 10.39, 2.56], [2.58, 6.43, 2.58], [0.97, 9.98, 0.98], [9.52, 8.88, 5.72], [10.64, 8.69, 9.72], [2.98, 3.4, 1.81], [1.18, 0.94, 4.73], [3.21, 8.95, 7.04], [7.9, 4.11, 11.02], [0.76, 3.51, 10.28], [10.91, 10.71, 6.93], [0.73, 8.79, 4.33], [1.37, 3.7, 4.26], [7.43, 7.91, 8.09], [7.21, 5.54, 7.61], [4.25, 5.62, 5.07], [1.88, 5.01, 6.81], [5.53, 2.53, 10.7], [5.64, 7.51, 6.07], [1.13, 7.05, 0.06], [9.06, 1.8, 9.83], [3.85, 0.73, 7.99], [1.84, 2.6, 8.06], [5.9, 10.04, 8.55], [9.89, 0.02, 0.33], [5.83, 4.22, 2.5], [0.04, 2.87, 6.24], [5.28, 9.6, 0.01]], "Si": [[4.41, 1.21, 4.9], [0.63, 6.13, 7.29], [4.31, 3.35, 10.03], [4.66, 6.31, 10.28], [3.03, 8.0, 8.36], [9.32, 8.05, 10.58], [3.83, 10.57, 2.67], [7.41, 6.48, 8.92], [5.39, 6.7, 4.66], [8.67, 1.18, 0.24], [3.8, 7.46, 2.23], [10.55, 7.89, 4.87], [10.82, 2.79, 1.91], [0.54, 2.37, 4.74], [8.63, 7.58, 2.2], [8.7, 2.36, 3.12], [3.77, 8.84, 0.2], [9.4, 10.36, 6.41], [7.63, 5.65, 0.17], [0.85, 3.79, 7.3], [1.54, 2.2, 9.72], [2.67, 1.95, 1.15], [3.61, 2.24, 7.48], [7.4, 9.46, 8.71], [7.28, 0.23, 4.67], [0.46, 0.3, 0.45], [1.11, 8.03, 9.86], [7.11, 5.05, 3.02], [7.0, 9.79, 0.55], [6.23, 9.1, 3.22]], "Y": [[3.5, 3.92, 3.92], [7.93, 7.19, 5.91], [1.82, 5.05, 0.74], [9.73, 4.0, 9.91], [1.71, 10.26, 5.7], [4.87, 0.48, 9.99], [5.88, 2.02, 1.81], [0.72, 8.24, 2.05], [10.48, 4.95, 3.86], [5.19, 9.74, 6.41], [10.1, 10.96, 9.08], [4.92, 5.3, 7.19]]}}, "density": {"method": "The volume that VASP's r²SCAN+rVV10 gave after the learned potential's quench.", "known_error": "It was 4% from the measured density (root mean square) in 45 oxide glasses and dense films.", "g_per_cm3": 3.49}, "thermal_conductivity": {"method": "Calculated by the harmonic theory of Allen and Feldman, in r²SCAN+rVV10 without spin, by our plane-wave PAW DFT code. That relaxed the cell's atoms again at its volume, to 0.003 eV/Å, and found its force constants by perturbation theory, at 500 eV and Γ. They were interpolated to 4×4×4 wavevectors, with the long-ranged forces of the Born charges. A mode's diffusivity sums its couplings to the others by the heat flux, and we gave that sum's delta function a Gaussian's standard deviation of 1.4 meV, which is four spacings of the lower half of the modes. The modes have Bose–Einstein statistics, and the structure is frozen at every temperature. Anharmonicity, the long free paths of sound waves, any electrons' heat and a film's interfaces are left out.", "known_error": "It usually reads low, and it failed its check on films. For about 55 bulk oxide glasses at room temperature, it gave a median 0.8 of the measured value, and 0.65 to 1.1 for eight in ten. About a quarter of those were measured as diffusivities, which we multiplied by our own heat capacities. For 19 oxide and nitride films the median was 0.8 too, but that range was 0.5 to 1.6, and it predicted the changes between one laboratory's films no better than assuming none. In–Zn and In–Ga–Zn oxides read 0.45 to 0.75, and no oxide of Hf or Zr could be checked. Other temperatures are nearly unchecked, and the cold values can be much lower still, as Si₃N₄'s was at 100 K.", "at_300_k_w_per_m_k": 0.843, "along_x_y_and_z_at_300_k_w_per_m_k": [0.794, 0.822, 0.913], "by_temperature_w_per_m_k": {"100 K": 0.378, "150 K": 0.551, "200 K": 0.679, "250 K": 0.772, "300 K": 0.843, "400 K": 0.938, "500 K": 0.997, "600 K": 1.03}}, "dielectric_response": {"method": "Perturbation theory in r²SCAN+rVV10 by our DFT code, on a shifted 2×2×2 mesh, with the ions' part from the harmonic modes at Γ. One soft mode can dominate that part in a cell.", "known_error": "These weren't themselves checked against measurements. In 356 oxide cells both constants were a median 2% above those of a method in VASP, whose static constant erred by about 25% against measured oxides. That one was 1.6 to 1.8 times too high for five of nine films with much La or Zr, and only 0.4 to 0.6 of the four highest measured constants, those of Nb₂O₅, SrTa₂O₆, LaLuO₃ and a bismuth borate.", "electronic_dielectric_constant": 3.51, "static_dielectric_constant": 9.92, "mean_born_charges_e": {"N": -2.37, "O": -2.06, "Si": 3.15, "Y": 3.7}}, "run_times": ["r²SCAN+rVV10 relaxation, perturbation theory with a field and Allen–Feldman sums in our DFT code (105 atoms): 498 s on 16 vCPUs (AMD EPYC)."]}